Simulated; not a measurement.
{"formula": "GdHoCu2O2Se2", "space_group": "P4mm", "property": "relaxed structure and formation energy", "method": {"name": "r²SCAN", "program": "our DFT code", "known_error": "On compounds of trivalent lanthanides with 4f in the core in our tests, it missed measured volumes by 1.5% and five formation enthalpies by 0.1 eV per atom on average. Its competing phases and elements may have used any of our builds. Put on one zero, their energies agreed within 0.13 meV per atom in nine of ten, but about one magnetic run in fifty ended in another state."}, "notes": ["A learned potential took the relaxation's first steps, and DFT finished it. No distortion of lower symmetry was looked for, except any that an order of spins or orbitals brings, so the crystal may be unstable against one.", "The hull is built from a list of measured and predicted phases of these elements, in the same method. Most of those were relaxed by a learned potential and then loosely by DFT, which in a few left the potential's cell as it was.", "A label such as Se1 counts that element's sites, in the structure's order.", "Our list of phases has no other structure of this formula, so none was compared.", "Ho is calculated as trivalent, with its 4f electrons held in the core, so their moment and levels are left out. Its PAW file is pslibrary's, regenerated with an added f projector that was set by agreement with VASP.", "Holding 4f in the core leaves false steps in formation energy from one lanthanide to the next. In our tests against measurement, and relative to La₂O₃, the sesquioxides in plain r²SCAN are bound too weakly by 0.4 eV for each Pr, 0.25 for Nd and 0.1 for Sm, and too strongly by up to 0.1 for Tb to Er and 0.2 for Tm. Gd's and Lu's, with 4f in the valence, are 0.15 and 0.2 too weak on that scale. The steps are smaller in alloys. The energy above the hull mostly cancels these steps. r²SCAN binds monovalent Cu in oxides too weakly against divalent Cu and the metal, by about 0.1 eV for each Cu atom in our test against measurement. So it makes Cu₂O unstable against CuO and Cu, though the real one is stable. A frozen 4f shell overstates the lanthanides' contraction. In our r²SCAN tests against measured cells, insulators' volumes were typically 2% too large with Pr or Nd and 1 to 2% too small with Dy to Tm, against 0.5% too large with Y, La or Lu.", "Its gap is called direct or indirect in the zone of the magnetic cell, which is twice as large as the crystal's primitive cell and folds its bands.", "The gap in r²SCAN is typically 20 to 30% too narrow, by our tests.", "r²SCAN can choose the wrong magnetic order, or give one to a crystal that really has none."], "structure": {"cell": {"a": 3.876, "c": 8.733}, "sites": [["Gd", "1a", 0, 0, 0], ["Ho", "1b", 0.5, 0.5, 0.2594], ["Cu", "2c", 0.5, 0, 0.6302], ["O", "2c", 0.5, 0, 0.1352], ["Se", "1a", 0, 0, 0.45], ["Se", "1b", 0.5, 0.5, 0.812]], "relaxed_in": "r²SCAN", "before_relaxation": {"source": "a calculated one from the Open Quantum Materials Database", "space_group": "P4mm", "cell": {"a": 3.879, "c": 8.739}, "sites": [["Gd", "1a", 0, 0, 0], ["Ho", "1b", 0.5, 0.5, 0.2596], ["Cu", "2c", 0.5, 0, 0.6309], ["O", "2c", 0.5, 0, 0.134], ["Se", "1a", 0, 0, 0.4491], ["Se", "1b", 0.5, 0.5, 0.8135]]}}, "values": {"formation_energy_eV_per_atom": -2.181, "energy_above_hull_meV_per_atom": 8, "band_gap_eV": 1.72, "gap_is_direct": true, "least_direct_gap_eV": 1.72, "density_g_per_cm3": 8.09, "volume_Å3_per_atom": 16.4, "magnetic_order_without_the_4f_moments_of_Ho": "antiferromagnetic", "kind_of_order_is_decided_in_this_method": true, "net_moment_without_the_4f_moments_of_Ho_μB_per_formula_unit": 0.0, "dimensions_of_bonding": 3, "is_polar": true, "nearest_neighbours_Å": {"Ho–O": 2.22, "Gd–O": 2.27, "Cu–Se": 2.5}, "neighbours": {"Gd": "4 O at 2.27 Å and 4 Se at 3.19 Å [GdO₄Se₄ square antiprism; 1 more Se at 3.93 Å]", "Ho": "4 O at 2.22 Å and 4 Se at 3.21 Å [1 more Se at 3.91 Å]", "Cu": "4 Se (2 at 2.50 and 2 at 2.51 Å) and 4 Cu at 2.74 Å [CuSe₄ tetrahedron, angles 101 to 114°]", "O": "2 Ho at 2.22 Å and 2 Gd at 2.27 Å", "Se1": "4 Cu at 2.50 Å and 4 Ho at 3.21 Å", "Se2": "4 Cu at 2.51 Å and 4 Gd at 3.19 Å"}, "shortest_distances_of_other_pairs_Å": {"Gd–Ho": 3.56, "Gd–Cu": 3.77, "Ho–Cu": 3.77, "Gd–Gd": 3.88, "Ho–Ho": 3.88}, "lowest_mixture_of_other_formulas": [{"formula": "GdCuOSe", "space_group": "P4/nmm", "share_of_atoms": 0.5, "formation_energy_eV_per_atom": -2.147, "structure_is_from": "the Materials Project"}, {"formula": "Ho2O2Se", "space_group": "P-3m1", "share_of_atoms": 0.312, "formation_energy_eV_per_atom": -3.475, "structure_is_from": "the Materials Project"}, {"formula": "Cu3Se2", "space_group": "P-42_1m", "share_of_atoms": 0.156, "formation_energy_eV_per_atom": -0.191, "structure_is_from": "the Materials Project"}, {"formula": "Cu", "share_of_atoms": 0.031}], "energy_above_that_mixture_meV_per_atom": 8}, "notes_on_the_results": {"notes": ["Through its 4 O and 4 Se, Gd shares faces with 4 Gd, edges with 4 Ho and 4 Cu, and corners with 4 Gd and 8 Cu. Through its 4 O and 4 Se, Ho shares faces with 4 Ho, edges with 4 Gd and 4 Cu, and corners with 4 Ho and 8 Cu. Through its 4 Se, Cu shares edges with 2 Gd, 2 Ho and 4 Cu, and corners with 4 Gd, 4 Ho and 4 Cu (Cu–Se–Cu 101 to 102°).", "The formation energy is relative to ferromagnetic hcp Gd, hcp Ho (taken without spin, though weak 5d moments would lower that metal by about 20 meV per atom in r²SCAN with 4f frozen), fcc Cu, O₂ molecules and trigonal Se."]}, "run_times": {"relaxation_and_ground_state": ["The learned potential PET-OMat, first guess at the structure, which DFT may not use (8 atoms): 9 s on 4 vCPUs (AMD EPYC).", "Our DFT code, r²SCAN single point, 11 runs (spin-polarised): from 14 s (8 atoms, 64 k-points, light settings) to 2.3 min (16 atoms, 150 k-points) on 4 vCPUs (Intel Xeon), summing to 6.9 min.", "Our DFT code, r²SCAN relaxation (8 atoms, 72 k-points, spin-polarised, 6 steps): 32 s on 4 vCPUs (Intel Xeon).", "Our DFT code, r²SCAN single point with band energies (16 atoms, 150 k-points, bands at 43 k-points, spin-polarised): 73 s on 16 vCPUs (Intel Xeon).", "Our DFT code, r²SCAN single point with band energies (16 atoms, 150 k-points, bands at 3 k-points, spin-polarised): 96 s on 4 vCPUs (Intel Xeon).", "Together these used 56 vCPU-minutes."]}}